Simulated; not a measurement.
{"formula": "TiOs", "space_group": "Pm-3m", "property": "plasma frequency and Fermi velocity", "method": {"name": "r²SCAN", "program": "The DFT code and BoltzTraP2 26.3.1", "known_error": "In our tests on 28 metals, its plasma frequencies missed the measured ones by 13% in the median and were mostly too high, most of all in the magnets Fe and FeSn, at 1.7 and 2.6 times the measured."}, "notes": ["BoltzTraP2 interpolated the bands from 231 irreducible k-points. The sums over the Fermi surface are at 300 K, without spin–orbit coupling. The plasma frequency is Drude's, unscreened. All electrons are taken to have one mean free path λ, which isn't calculated. Correlations that make electrons heavier are left out."], "values": {"plasma_frequency_eV": 4.22, "rms_fermi_velocity_1e5_m_per_s": 7.83, "resistivity_times_mean_free_path_1e-16_ohm_m2": 21.9}, "structure": {"cell": {"a": 3.081}, "sites": [["Ti", "1a", 0, 0, 0], ["Os", "1b", 0.5, 0.5, 0.5]], "relaxed_in": "r²SCAN", "starting_structure": "a measured one from the Crystallography Open Database"}, "ground_state": {"method": "r²SCAN", "program": "dft", "energy_above_hull_meV_per_atom": 0, "magnetic_order": "none"}, "run_times": {"this_property": ["r²SCAN single point with band energies, 3 runs (2 atoms, 1,458 k-points): from 5 s (bands at 110 k-points) to 6 s (bands at 231 k-points) on 4 vCPUs (AMD EPYC), summing to 16 s.", "BoltzTraP2, band interpolation and Boltzmann transport, 2 runs (2 atoms, 3 bands): 5 s (110 irreducible k-points) and 6 s (231 irreducible k-points) on 4 vCPUs (AMD EPYC).", "Together these used 1.8 vCPU-minutes."]}}